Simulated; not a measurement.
{"formula": "Cu6Zn8Ge", "space_group": "R-3", "property": "Bader charges", "method": {"name": "r²SCAN, with Bader's analysis of the density", "program": "our DFT code", "known_error": "In our tests on over 100 crystals, our DFT code's and VASP's mean charges of an element differed by 0.01 e in the median, and by about 0.3 e at most, in perchlorates, where our DFT code's match a calculation with all the electrons."}, "notes": ["A Bader charge is not an oxidation state: in a salt it's usually smaller, and in an alloy it also counts how the atoms share the space.", "Our own script averages the atoms' charges, and gives any maximum of the density on a bond between two like atoms of a non-metal or metalloid to those atoms.", "Electrons between the atoms, as in an electride, count as an atom's unless the density has a maximum there."], "values": {"mean_charges_e": {"Cu": -0.26, "Zn": 0.21, "Ge": -0.07}, "mean_basin_volumes_Å3": {"Cu": 13.3, "Zn": 14.5, "Ge": 16.9}}, "structure": {"cell": {"a": 7.024, "c": 14.958}, "sites": [["Cu", "18f", 0.002, 0.3341, 0.621], ["Zn", "6c", 0, 0, 0.331], ["Zn", "18f", 0.0027, 0.659, 0.8774], ["Ge", "3a", 0, 0, 0]], "relaxed_in": "r²SCAN", "starting_structure": "a calculated one from the Alexandria database"}, "ground_state": {"method": "r²SCAN", "program": "our DFT code", "energy_above_hull_meV_per_atom": 79, "magnetic_order": "none"}, "run_times": {"this_property": ["Our DFT code, r²SCAN single point with Bader charges (15 atoms, 484 k-points): 16 s on 16 vCPUs (AMD EPYC)."]}}